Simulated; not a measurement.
{"film": "amorphous InGaZnO₄ of low density (4.75 g/cm³)", "defect": "two H in an oxygen vacancy", "method": "Plane-wave PAW DFT in VASP 6.6.1, with the potentials In_d, Ga_d_GW, Zn, O and H, at 450 eV, in a periodic amorphous cell of about 72 metal atoms, made self-consistent at the one k-point (¼, ¼, ¼). Each run begins with a rough one in PBEsol, which in a charged cell gives a BRMIX warning, as it starts from neutral atoms. Every run is a single point at a structure that r²SCAN relaxed in our DFT code, in a cell that a learned potential had quenched. A defect's structure is a minimum from a search about one site. It needn't be the lowest there, nor its charge the stable one. The cell has one defect for about 100 O, and a uniform background cancels any charge. Its O are matched to the perfect film's by the least movement, which also names any vacant site, and a distance from the defect is from the nearest of that site and its H. r²SCAN and LAK are meta-GGAs, and HSE06 is a screened hybrid. A shift is a core electron's binding energy, as XPS sees it, less its element's mean in the perfect cell. An initial-state shift has no hole, and is that of the depth of r²SCAN's 1s level, for the metals too. A shift with the hole comes from the cost in total energy of taking an electron from one atom's O 1s, In 3d, Ga 2p or Zn 2p shell and out of the cell, while the valence electrons relax, without spin, and the atoms and the other core electrons are held. That cost less the 1s level's depth is set against its mean over eight O, or two atoms of that metal, drawn at random from the perfect cell, and the difference is added to the initial-state shift. A defect's cell is aligned with the perfect one on the levels of the half of the atoms that lie furthest from the defect. The atoms described are any hydroxyl's O, the nearest metal to any H on metal and, where electrons are trapped, the nearby metal or pair of metals whose spheres gain most s electrons in r²SCAN. Beside an H, those must also match the metals that hold the electrons in our DFT code. If that leaves no O or no metal, the most changed one is added, which is that within 4 Å whose 1s level the defect moves most, up or down. In, Ga and Zn count as bonded to O within 2.65, 2.35 and 2.5 Å, and to H within 2.45, 2.2 and 2.25, and H to O within 1.3.", "film's_making": "The film is modelled by 8 cubic, periodic and stoichiometric cells of 168 atoms, with no surface and no hydrogen of their own. A learned potential cooled each from a melt, at 10 K/ps from 1,900 to 700 K, in a swollen box that it then released, which left it less dense, with wider voids. r²SCAN relaxed the cells to zero pressure, though a cube keeps a shear stress of about 1 GPa, and aged them: it put a vacancy (neutral, and +2) or a proton at each O, or a hydride beside each metal atom, relaxed, undid that and relaxed again, and kept any form that was over 0.04 eV lower with no O–O or metal–metal bond. A wider search can still find lower ones. A sputtered or ALD film isn't made so, and its structure may differ.", "known_errors": "An initial-state shift can have the wrong sign beside a defect: in our first 450 or so defects, r²SCAN's hole added 0.4 to 1.0 eV at a hydroxyl, and took 0.3 to 1.0 eV from a metal with trapped electrons, 0.2 ± 0.1 from a hydride's metal and 0.1 ± 0.2 from an O beside a vacancy. Beside a charged defect that was alone, with no free carriers, the shifts would be roughly 0.2 eV higher for each positive charge and lower for each negative one, which can be 100% of them, and that isn't added. The few drawn atoms leave the zero of the shifts with a hole unsure by about 0.04 eV, or 8% of a shift of 0.5 eV. In five defects' cells, a cutoff of 600 eV or four k-points moved r²SCAN's shifts by at most 0.01 eV, or 2% of their mean size. Between gases, such shifts were within about 5% of those of PySCF with all electrons, though each metal had only two or three gases. No larger cell was tried, and no second code has repeated a film.", "lab_check": "Against hydroxyls' measured O 1s shifts in eight crystalline hydroxides and oxyhydroxides, r²SCAN's were 14% (0.16 eV) off on average, mostly too small, which passes our bar of 25%. LAK's and HSE06's were 12% off. In amorphous InGaZnO₄, ZnGa₂O₄ and ZnAl₂O₄, seven separations of O 1s from a metal's line, less the same in that metal's own oxide, were 92% (0.23 eV) off in r²SCAN, which misses that bar, though the sources themselves scatter by 0.1 to 0.3 eV. The shifts of metal–metal bonds in GaSe and InSe had the right sign and were 33% too small, but are too few for a test. No shift at a vacancy or a hydride was checked.", "series": "XPS shifts: pairs of H in oxygen vacancies in amorphous InGaZnO₄ of low density (4.75 g/cm³)", "cell": {"name": "cell 2, site 135", "atoms_with_no_defect": "In24 Ga24 Zn24 O96", "side_Å": 13.91, "film's_density_g/cm³": 4.75}, "charge": "0", "hydrogen_is": "two H on metals", "metals_about_the_vacant_site_in_the_perfect_film": "GaZn2", "atoms_within_4_Å_of_the_defect_or_described_below,_by_their_numbers_in_this_cell,_xyz_in_Å": "the vacant site: 0.43 -0.17 -0.06; H 167: 0.00 0.00 0.00; H 168: 0.87 -1.67 -1.65; Ga 38: 0.28 -0.24 -1.82; Zn 59: -1.18 -0.20 1.14; In 9: -0.58 2.57 -0.25; O 99: 1.83 0.59 -2.66; O 75: -1.54 -0.79 -2.39; O 80: -0.37 1.65 -2.15; O 138: -1.60 1.73 1.42; Zn 55: 2.79 1.21 0.60; O 79: 1.51 2.47 -0.05; O 120: -2.59 -1.39 0.46; O 90: -1.29 -0.52 3.02; O 88: 3.02 -0.06 2.12; Ga 47: -2.50 -1.95 -1.38; O 130: -1.85 -3.57 -0.87; O 147: 3.97 0.28 -0.64; Ga 37: 3.63 0.57 -2.44; Zn 63: -1.19 1.41 3.41; Ga 25: 1.16 2.28 -3.05; O 96: 4.50 -3.21 -2.07", "atoms": [{"line": "O 1s of atom 75", "is": "the most changed O within 4 Å", "neighbours_(and_how_many_O_each_metal_has)": "Ga at 1.81 Å (4 O), Zn at 1.86 Å (3 O), Ga at 1.99 Å (3 O)", "from_the_defect_Å": 2.67, "in_the_perfect_film": "Ga at 1.85 Å (4 O), Ga at 1.89 Å (4 O), Zn at 1.91 Å (3 O)", "moved_from_there_Å": 0.11, "initial-state_shift_in_r²SCAN_eV": 0.45, "of_which_the_change_from_the_perfect_film_eV": -0.79, "shift_with_the_hole_eV": {"r²SCAN": 0.62, "LAK": 0.6, "HSE06": 0.63}}, {"line": "Zn 2p of atom 59", "is": "the nearest metal to an H on metal", "neighbours": "O at 1.92, 1.97 and 2.00 Å; H at 1.65 Å; nearest metal Zn at 2.78 Å", "from_the_defect_Å": 1.65, "in_the_perfect_film": "O at 1.91, 1.92, 2.00 and 2.02 Å; nearest metal Zn at 2.77 Å", "moved_from_there_Å": 0.15, "initial-state_shift_in_r²SCAN_eV": 0.43, "of_which_the_change_from_the_perfect_film_eV": 0.59, "shift_with_the_hole_eV": {"r²SCAN": 0.17, "LAK": 0.15, "HSE06": 0.16}}, {"line": "Ga 2p of atom 38", "is": "the nearest metal to an H on metal", "neighbours": "O at 1.95, 1.99 and 2.02 Å; H at 1.56 and 1.85 Å; nearest metal Ga at 2.94 Å", "from_the_defect_Å": 1.56, "in_the_perfect_film": "O at 1.80, 1.86, 1.89 and 1.90 Å; nearest metal Ga at 2.79 Å", "moved_from_there_Å": 0.4, "initial-state_shift_in_r²SCAN_eV": 0.19, "of_which_the_change_from_the_perfect_film_eV": -0.2, "shift_with_the_hole_eV": {"r²SCAN": -0.02, "LAK": -0.01, "HSE06": -0.01}}], "other_atoms_within_4_Å": {"columns": "the atom (and its neighbours), its distance from the defect in Å, its initial-state shift in r²SCAN, and the change in that from the perfect film, in eV", "rows": ["In 9 (5 O) 2.65 0.13 0.06", "O 99 (Ga3) 2.65 -0.24 -0.58", "O 80 (InGa2) 2.74 -0.03 -0.17", "O 138 (InZn3) 2.75 0.06 0.03", "Zn 55 (4 O) 2.81 -0.10 0.36", "O 79 (InZn2) 2.85 -0.41 0.13", "O 120 (InGaZn2) 2.98 0.64 -0.11", "O 90 (GaZn2) 3.33 -0.38 0.02", "O 88 (InGaZn2) 3.39 0.28 0.07", "Ga 47 (4 O) 3.39 0.38 -0.28", "O 130 (In2Ga) 3.41 0.16 -0.09", "O 147 (InGaZn) 3.61 -0.40 0.09", "Ga 37 (4 O) 3.64 -0.73 -0.20", "Zn 63 (4 O) 3.88 -0.24 0.01", "Ga 25 (4 O) 3.94 -0.02 -0.24", "O 96 (InGaZn) 3.97 -0.32 -0.03"]}, "initial-state_shifts_in_r²SCAN_of_the_cell's_95_O": {"mean_change_from_the_perfect_film_of_the_11_within_4_Å_eV": -0.13, "greatest_eV": {"here": 1.44, "at_the_same_sites_in_the_perfect_film": 1.26}, "number_over_+0.8_eV": {"here": 1, "at_the_same_sites_in_the_perfect_film": 3}}, "mean_seconds_for_one_hole_on_16_vCPUs,_with_the_last_two_starting_from_r²SCAN's_orbitals": {"the start in PBEsol": 319, "r²SCAN": 465, "LAK": 590, "HSE06": 2393}, "run_times": ["r²SCAN ground state, with core levels and field gradients, in VASP, 2 runs (168 to 169 atoms): 542 to 972 s each on 16 vCPUs (Intel Xeon).", "single points with a core hole in r²SCAN, then LAK, then HSE06, in VASP, 3 runs (169 atoms): 3,412 to 4,451 s each on 16 vCPUs (AMD EPYC, Intel Xeon).", "LAK ground state, with core levels and field gradients, in VASP (169 atoms): 1,201 s on 16 vCPUs (AMD EPYC).", "HSE06 ground state, with core levels and field gradients, in VASP (169 atoms): 3,541 s on 16 vCPUs (Intel Xeon)."]}